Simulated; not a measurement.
{"formula": "MgV3O6", "space_group": "P1", "property": "electric field gradients and quadrupole couplings", "method": {"name": "r²SCAN+U (U = 1 eV on V)", "program": "dft", "known_error": "In our tests on 74 crystals, none a known magnet or with a U, 83 quadrupole couplings lay typically 10% from the measured ones, but small ones can be far off, and in four salts with nearly degenerate d orbitals Fe's Mössbauer splittings were mostly 1.6 to 3 times too large."}, "notes": ["The gradients are for atoms at rest. Vzz is the tensor's principal value of largest size. A coupling is the size of eQVzz/h, for the isotope's tabulated quadrupole moment Q (Stone, IAEA, INDC(NDS)-0833, 2021). A site's number counts its element's sites in the structure's order.", "The gradients are those of the magnetic state, whose order, uneven filling of the orbitals or slight distortion can give a site a gradient or an asymmetry that the structure's symmetry forbids. Where it makes a site's atoms differ, the largest is given. An NQR line leaves out the hyperfine field of that order, which would split it.", "The remaining notes are on the crystal's structure and ground state.", "In our tests on oxides, the gap in r²SCAN with a U missed measured ones by 0.5 eV on average, and was about as often too wide as too narrow.", "r²SCAN+U can choose the wrong magnetic order, or give one to a crystal that really has none."], "caution": "Some of these results are doubtful; see the notes after them.", "structure": {"cell": {"a": 5.068, "b": 4.995, "c": 5.375, "alpha": 105.96, "beta": 104.71, "gamma": 111.2}, "sites": [["Mg", "1a", 0, 0, 0], ["V", "1a", 0.4508, 0.5509, 0.5042], ["V", "1a", 0.6522, 0.3981, 0.9883], ["V", "1a", 0.8286, 0.2012, 0.4721], ["O", "1a", 0.0233, 0.4011, 0.2527], ["O", "1a", 0.2758, 0.3349, 0.6969], ["O", "1a", 0.4467, 0.2172, 0.2246], ["O", "1a", 0.6277, 0.9773, 0.6977], ["O", "1a", 0.746, 0.8005, 0.222], ["O", "1a", 0.8384, 0.5692, 0.7342]], "relaxed_in": "r²SCAN+U (U = 1 eV on V)", "starting_structure": "a calculated one from the Materials Project"}, "values": {"sites": {"Mg": {"Vzz_1e21_V_per_m2": 3.02, "asymmetry": 0.67, "isotope": "25Mg", "quadrupole_coupling_size_MHz": 14.5, "highest_NQR_line_MHz": 4.06}, "V1": {"Vzz_1e21_V_per_m2": -5.11, "asymmetry": 0.42, "Vzz_axis": "towards a neighbouring O", "isotope": "51V", "quadrupole_coupling_size_MHz": 6.42, "highest_NQR_line_MHz": 1.35}, "V2": {"Vzz_1e21_V_per_m2": -8.44, "asymmetry": 0.11, "Vzz_axis": "towards a neighbouring O", "isotope": "51V", "quadrupole_coupling_size_MHz": 10.6, "highest_NQR_line_MHz": 2.27}, "V3": {"Vzz_1e21_V_per_m2": 5.1, "asymmetry": 0.88, "Vzz_axis": "at 76° to its shortest bond (to O)", "isotope": "51V", "quadrupole_coupling_size_MHz": 6.41, "highest_NQR_line_MHz": 1.26}, "O1": {"Vzz_1e21_V_per_m2": 2.46, "asymmetry": 0.5, "isotope": "17O", "quadrupole_coupling_size_MHz": 1.52, "highest_NQR_line_MHz": 0.437}, "O2": {"Vzz_1e21_V_per_m2": 2.42, "asymmetry": 0.77, "isotope": "17O", "quadrupole_coupling_size_MHz": 1.5, "highest_NQR_line_MHz": 0.413}, "O3": {"Vzz_1e21_V_per_m2": -1.85, "asymmetry": 0.88, "isotope": "17O", "quadrupole_coupling_size_MHz": 1.14, "highest_NQR_line_MHz": 0.308}, "O4": {"Vzz_1e21_V_per_m2": 2.09, "asymmetry": 0.51, "isotope": "17O", "quadrupole_coupling_size_MHz": 1.29, "highest_NQR_line_MHz": 0.371}, "O5": {"Vzz_1e21_V_per_m2": -2.42, "asymmetry": 0.39, "isotope": "17O", "quadrupole_coupling_size_MHz": 1.5, "highest_NQR_line_MHz": 0.437}, "O6": {"Vzz_1e21_V_per_m2": 0.6, "asymmetry": 0.89, "isotope": "17O", "quadrupole_coupling_size_MHz": 0.374, "highest_NQR_line_MHz": 0.101}}}, "ground_state": {"method": "r²SCAN+U", "program": "dft", "energy_above_hull_meV_per_atom": 95, "magnetic_order": "ferromagnetic"}, "notes_on_the_results": {"notes": ["By Löwdin's projections, V1's d orbitals hold 3.22 electrons, and dxy + dx²−y² − (dxz + dyz)/2 − dz² is −0.19, with z along the axis of Vzz; V2's d orbitals hold 3.33 electrons, and dxy + dx²−y² − (dxz + dyz)/2 − dz² is −0.58, with z along the axis of Vzz; V3's d orbitals hold 3.28 electrons, and dxy + dx²−y² − (dxz + dyz)/2 − dz² is +0.26, with z along the axis of Vzz. These counts move charge from anions to cations, so they compare only between sites with like neighbours, and to about 0.03 electron. A positive imbalance makes Vzz more positive, but uneven p orbitals, which aren't counted, often outweigh it.", "Where the asymmetry is near 1, Vzz's sign and axis say little.", "The remaining notes are on the crystal's structure and ground state.", "Another structure of this formula, one from the Materials Project in space group P1 too but with its atoms arranged differently, lies 17 meV per atom below the crystal.", "The electrons with a U may settle in several states, and this is the lowest that a search found in this cell."]}, "run_times": {"this_property": ["r²SCAN+U single point with electric field gradients (10 atoms, 8×8×8 k-mesh, spin-polarised): 63 s on 16 vCPUs (AMD EPYC).", "r²SCAN+U single point (10 atoms, 8×8×8 k-mesh, spin-polarised): 86 s on 16 vCPUs (AMD EPYC).", "Together these used 40 vCPU-minutes."]}}